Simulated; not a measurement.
{"material": "amorphous Al₅₆Si₄₄ oxynitride with 36% N", "family": "silicate glasses and oxynitrides", "design": {"base": "Al", "second": "Si", "second_percent": 44, "third": null, "third_percent": 0, "fourth": null, "fourth_percent": 0, "nitrogen": 36}, "nominal_atomic_percent": {"Al": 22.79, "N": 21.35, "O": 37.96, "Si": 17.9}, "method": "One cell of this glass, which learned potentials quenched from the melt and DFT then relaxed. One cell's values scatter about the glass's. Springs kept the hot anions from pairing. So fast a quench leaves more disorder than a real glass has, and the composition may really crystallise or unmix. VASP then calculated the cells in r²SCAN+rVV10 at one k-point, without spin. A cell counts as relaxed if no force is over 0.15 eV/Å. A learned potential proposes how the ions follow a strain or a field, and directions in which it slides are pinned. That can leave one cell's modulus a fifth too high. The moduli are Voigt's averages, an upper bound. Neighbours are counted within 1.32 times the cation's usual distance to its three nearest anions, and their means are over the cations. The mean bond length averages each kind of bond's median. The formation energy is from the elements' crystals and molecules, whose runs had their own cutoff and k-meshes, with no correction. The electrons' responses are plain r²SCAN's. The spectrum is of independent electrons on a finer mesh, with the empty bands raised by HSE06's shift. Tauc's line is fitted where α is 30,000 to 200,000 per cm, and no gap is given where it ends well below the cells' lowest transitions. The index is at 633 nm, from ε∞ in a finite field, with that spectrum's dispersion.", "check_against_measurements": {"summary": "Against measurements on dense films and bulk glasses of oxides and oxynitrides, this method's mean error, and its root-mean-square error in a change, were: density 1% low and 5% (45 cases); Young's modulus 18% low and 21% (29 cases); index 1% high and 3% (34 cases); dielectric constant κ 3% low and 37% (76 cases); Tauc gap 13% low and 23% (31 cases, and 1 with no value). Over amorphous materials of all sorts, they were 1% high and 2% for 50 bond lengths, and 1% high and 13% for 53 coordination numbers. No formation energy or thermal conductivity was compared.", "properties": {"density": {"bar": "met", "least_change_taken_as_resolved": "12%"}, "Young's modulus": {"bar": "missed, with an error in a change of 21% (23% among films), against a bar of 11% and 64% for predicting no change", "least_change_taken_as_resolved": "26%"}, "refractive index": {"bar": "missed, with an error in a change of 4.1% among films, against a bar of 3.5% and 19% for predicting no change", "least_change_taken_as_resolved": "7%"}, "dielectric constant κ": {"bar": "missed, with an error in a change of 37% (45% among films), against a bar of 15% and 90% for predicting no change", "least_change_taken_as_resolved": "57%"}, "Tauc gap": {"bar": "missed, with an error in a change of 23%, against a bar of 9% and 39% for predicting no change", "least_change_taken_as_resolved": "26%"}, "mean bond length": {"bar": "missed, with an error in a change of 2.7% among films, against a bar of 2% and 22% for predicting no change", "least_change_taken_as_resolved": "4%"}, "mean coordination number": {"bar": "missed, with an error in a change of 13% (15% among films), against a bar of 10% and 69% for predicting no change", "least_change_taken_as_resolved": "17%"}}}, "atoms_in_the_cell": {"Al": 22, "N": 22, "O": 38, "Si": 19}, "density_g_per_cm3": 2.853, "youngs_modulus_gpa": 158.659, "mean_coordination": 4.073, "mean_bond_length_angstrom": 1.764, "formation_energy_ev_per_atom": -2.303, "static_dielectric_constant": 7.177, "refractive_index": 1.759, "tauc_gap_ev": 5.171, "bulk_modulus_gpa": 107.385, "shear_modulus_gpa": 63.274, "electronic_dielectric_constant": 3.031, "hse06_gap_between_levels_at_gamma_ev": 4.641, "failures": [], "structure_from_the_learned_potential": {"cubic_cell_side_angstrom": 10.593, "positions_angstrom": {"Al": [[6.499, 1.551, 8.73], [3.742, 0.153, 8.255], [4.058, 2.787, 10.083], [3.908, 7.38, 1.271], [5.241, 0.605, 6.015], [6.226, 1.481, 1.349], [9.482, 2.61, 8.288], [9.604, 9.962, 0.35], [6.798, 7.445, 7.108], [7.724, 9.425, 5.226], [8.34, 1.357, 6.399], [1.978, 5.045, 1.706], [0.332, 4.995, 7.82], [6.669, 6.283, 0.39], [10.092, 7.653, 3.868], [2.667, 7.839, 3.54], [4.075, 0.166, 2.932], [1.407, 8.565, 1.382], [0.648, 10.395, 7.189], [6.006, 2.262, 3.854], [8.58, 4.778, 2.659], [2.686, 9.583, 5.452]], "N": [[8.41, 6.757, 0.102], [9.087, 3.297, 9.987], [2.309, 6.801, 1.972], [6.822, 5.672, 6.47], [5.222, 10.576, 1.466], [4.265, 9.358, 9.337], [1.19, 8.557, 7.581], [2.428, 2.866, 5.994], [5.043, 6.884, 10.556], [9.302, 9.007, 9.361], [1.061, 10.388, 5.422], [6.124, 2.532, 10.311], [8.249, 4.45, 4.405], [9.324, 6.456, 2.748], [10.434, 0.918, 2.988], [9.283, 4.393, 7.161], [7.371, 1.716, 2.8], [9.555, 0.584, 7.635], [2.672, 1.255, 2.305], [0.887, 8.729, 3.185], [2.41, 3.937, 3.22], [7.756, 8.98, 6.953]], "O": [[0.849, 8.032, 10.443], [2.864, 7.01, 9.12], [3.952, 10.081, 6.53], [7.038, 0.512, 5.561], [1.542, 5.846, 6.944], [2.498, 7.718, 5.335], [3.285, 3.206, 8.604], [3.163, 9.083, 1.086], [9.42, 2.289, 5.477], [2.036, 0.904, 7.899], [5.932, 3.389, 5.146], [4.853, 0.991, 4.35], [6.902, 7.294, 2.002], [8.238, 6.735, 8.153], [9.44, 3.257, 2.042], [0.324, 4.309, 4.842], [9.07, 8.938, 1.651], [4.536, 7.517, 2.931], [6.599, 8.325, 4.481], [0.704, 3.231, 8.184], [7.048, 4.748, 9.108], [0.751, 2.193, 0.662], [7.681, 2.389, 7.699], [8.84, 0.895, 0.816], [0.557, 4.763, 0.724], [4.968, 2.671, 2.42], [3.692, 1.025, 10.07], [5.123, 1.264, 7.672], [3.395, 9.475, 3.86], [0.029, 6.45, 8.882], [5.25, 7.406, 7.824], [0.776, 10.268, 0.835], [6.012, 5.74, 3.909], [9.263, 9.372, 4.356], [10.473, 7.159, 5.471], [7.268, 4.635, 1.149], [3.252, 3.694, 0.849], [7.255, 0.064, 9.086]], "Si": [[2.178, 2.584, 7.609], [1.085, 1.019, 1.745], [7.448, 3.716, 10.334], [7.832, 5.178, 7.694], [4.16, 10.169, 0.226], [1.226, 7.314, 6.324], [9.443, 3.899, 5.429], [3.33, 2.832, 2.293], [1.371, 7.614, 9.005], [0.17, 10.129, 4.025], [8.584, 7.433, 1.624], [1.799, 3.65, 4.754], [6.043, 7.27, 3.422], [10.302, 3.422, 0.585], [8.413, 9.897, 8.234], [8.949, 1.556, 2.311], [9.202, 7.325, 9.366], [4.411, 7.659, 9.147], [6.713, 4.804, 5.049]]}}, "structure_relaxed_by_dft": {"cubic_cell_side_angstrom": 10.594, "positions_angstrom": {"Al": [[6.494, 1.554, 8.727], [3.74, 0.156, 8.259], [4.056, 2.794, 10.088], [3.904, 7.383, 1.271], [5.241, 0.593, 6.019], [6.244, 1.465, 1.345], [9.484, 2.599, 8.298], [9.601, 9.963, 0.353], [6.808, 7.454, 7.099], [7.724, 9.431, 5.219], [8.34, 1.36, 6.4], [1.988, 5.051, 1.71], [0.33, 4.99, 7.805], [6.669, 6.278, 0.376], [10.103, 7.661, 3.864], [2.677, 7.852, 3.535], [4.081, 0.168, 2.929], [1.403, 8.561, 1.381], [0.645, 10.394, 7.204], [6.019, 2.252, 3.863], [8.581, 4.779, 2.663], [2.685, 9.59, 5.451]], "N": [[8.408, 6.764, 0.101], [9.09, 3.306, 9.992], [2.305, 6.81, 1.98], [6.818, 5.676, 6.474], [5.227, 10.569, 1.464], [4.234, 9.351, 9.34], [1.189, 8.555, 7.586], [2.434, 2.858, 5.994], [5.041, 6.892, 10.555], [9.308, 9.014, 9.362], [1.054, 10.387, 5.435], [6.126, 2.535, 10.313], [8.238, 4.46, 4.411], [9.333, 6.459, 2.749], [10.442, 0.922, 2.983], [9.277, 4.388, 7.16], [7.378, 1.718, 2.796], [9.561, 0.601, 7.654], [2.675, 1.259, 2.296], [0.892, 8.742, 3.185], [2.414, 3.94, 3.225], [7.768, 8.994, 6.95]], "O": [[0.84, 8.013, 10.45], [2.862, 6.997, 9.113], [3.948, 10.081, 6.534], [7.037, 0.516, 5.558], [1.544, 5.845, 6.937], [2.496, 7.728, 5.334], [3.28, 3.212, 8.613], [3.157, 9.085, 1.092], [9.409, 2.287, 5.459], [2.04, 0.902, 7.907], [5.931, 3.38, 5.156], [4.866, 0.978, 4.351], [6.905, 7.283, 2.007], [8.237, 6.745, 8.153], [9.451, 3.264, 2.044], [0.319, 4.302, 4.847], [9.057, 8.942, 1.65], [4.534, 7.526, 2.936], [6.612, 8.298, 4.499], [0.699, 3.227, 8.177], [7.054, 4.763, 9.123], [0.752, 2.193, 0.648], [7.682, 2.391, 7.706], [8.841, 0.898, 0.806], [0.574, 4.766, 0.721], [4.974, 2.655, 2.429], [3.71, 1.029, 10.067], [5.122, 1.259, 7.672], [3.389, 9.488, 3.861], [0.026, 6.44, 8.879], [5.261, 7.423, 7.823], [0.773, 10.264, 0.831], [5.996, 5.73, 3.909], [9.267, 9.385, 4.356], [10.475, 7.166, 5.47], [7.274, 4.638, 1.153], [3.266, 3.705, 0.857], [7.254, 0.069, 9.086]], "Si": [[2.181, 2.584, 7.611], [1.09, 1.02, 1.735], [7.448, 3.713, 10.34], [7.829, 5.185, 7.696], [4.159, 10.166, 0.226], [1.227, 7.32, 6.328], [9.431, 3.898, 5.427], [3.336, 2.834, 2.301], [1.369, 7.607, 9.006], [0.178, 10.14, 4.029], [8.586, 7.431, 1.625], [1.795, 3.642, 4.758], [6.039, 7.262, 3.424], [10.308, 3.428, 0.584], [8.416, 9.903, 8.237], [8.955, 1.556, 2.307], [9.206, 7.331, 9.368], [4.407, 7.655, 9.142], [6.7, 4.804, 5.057]]}}, "run_times": ["melt and quench on the learned potential PET-MAD-S 1.6 (with VASP's single points, to correct its pressure), 6 runs (98 to 103 atoms): 5,752 to 10,807 s each on 4 vCPUs (AMD EPYC).", "r²SCAN+rVV10 relaxation in VASP, 6 runs (98 to 103 atoms): 232 to 333 s each on 16 vCPUs (AMD EPYC, Intel Xeon).", "r²SCAN response to a field in VASP, 4 runs (98 to 103 atoms): 477 to 880 s each on 16 vCPUs (AMD EPYC, Intel Xeon).", "r²SCAN+rVV10 force constants in VASP, 4 runs (98 to 103 atoms): 331 to 773 s each on 16 vCPUs (AMD EPYC, Intel Xeon).", "r²SCAN+rVV10 elastic constants in VASP, 6 runs (98 to 103 atoms): 529 to 1,042 s each on 16 vCPUs (AMD EPYC).", "HSE06 levels in VASP, 4 runs (98 to 103 atoms): 85 to 145 s each on 16 vCPUs (AMD EPYC, Intel Xeon).", "r²SCAN optical spectrum in VASP, 4 runs (98 to 103 atoms): 337 to 457 s each on 16 vCPUs (AMD EPYC, Intel Xeon)."]}